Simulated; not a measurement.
{"formula": "Lu3NbO7", "space_group": "P-1", "property": "Seebeck coefficient against doping and temperature", "of": {"carriers": "electrons"}, "method": {"name": "Boltzmann equation at a constant relaxation time, on HSE06's bands with spin–orbit coupling, as our own script fitted them to its levels and r²SCAN's", "program": "The DFT code and BoltzTraP2 26.3.1", "known_error": "In our only tests with gaps over 1 eV in r²SCAN, on three oxides and TiCoSb, whose gaps reach 2.2 eV, it fell short of all 14 measured coefficients, typically by a third."}, "notes": ["BoltzTraP2 interpolated the bands from 265 k-points that symmetry leaves distinct, and misses further points near the edges by about 1 meV.", "Each mass is that of one parabolic band with as many electrons and the same conductivity or Seebeck coefficient.", "While one sign of carrier conducts, the coefficient depends on how the relaxation time changes with energy, and not on its length. The second set of values has scattering in proportion to the density of states, which in doped crystals missed measurements by more, nearly always falling short, and sometimes had the wrong sign.", "Doping only moves the Fermi level in the static crystal's bands, which is crude at 10²¹ per cm³. Phonon drag and polarons are left out, and whether the crystal can be so doped or so heated isn't calculated.", "The remaining notes are on the crystal's structure and ground state.", "In a wide-gap oxide of Ti, V, Nb, Ta, Mo or W, the gap in r²SCAN is typically 0 to 15% below the measured edge of absorption, by our tests."], "caution": "Some of these results are doubtful; see the notes after them.", "structure": {"cell": {"a": 6.228, "b": 6.35, "c": 7.438, "alpha": 73.33, "beta": 89.55, "gamma": 82.2}, "sites": [["Lu", "2i", 0.2651, 0.4609, 0.3851], ["Lu", "2i", 0.2675, 0.4527, 0.8953], ["Lu", "2i", 0.4539, 0.993, 0.749], ["Nb", "1a", 0, 0, 0], ["Nb", "1b", 0, 0, 0.5], ["O", "2i", 0.0729, 0.6614, 0.1104], ["O", "2i", 0.0789, 0.6765, 0.5447], ["O", "2i", 0.0963, 0.9482, 0.7641], ["O", "2i", 0.2937, 0.0687, 0.0204], ["O", "2i", 0.2948, 0.0742, 0.4467], ["O", "2i", 0.4441, 0.3463, 0.6661], ["O", "2i", 0.4632, 0.36, 0.1592]], "relaxed_in": "r²SCAN", "starting_structure": "a guess, made by putting other elements into another crystal's structure, and relaxing or resizing it with learned potentials"}, "values": {"net_doping_per_cm3": [1e+18, 1e+19, 1e+20, 1e+21], "seebeck_coefficient_microvolt_per_K": {"300 K": [-644, -446, -249, -74], "600 K": [-716, -518, -321, -136], "900 K": [-763, -564, -367, -176]}, "seebeck_coefficient_with_scattering_by_density_of_states_microvolt_per_K": {"300 K": [-616, -418, -225, -47], "600 K": [-681, -483, -285, -93], "900 K": [-720, -522, -324, -131]}, "seebeck_coefficient_by_axis_microvolt_per_K": {"best conducting": {"300 K": [-647, -449, -252, -79], "600 K": [-724, -526, -328, -145], "900 K": [-771, -573, -375, -185]}, "second": {"300 K": [-637, -439, -241, -55], "600 K": [-692, -493, -295, -97], "900 K": [-726, -528, -329, -133]}, "third": {"300 K": [-592, -395, -210, -225], "600 K": [-850, -652, -461, -282], "900 K": [-874, -676, -477, -267]}}, "conductivity_over_relaxation_time_1e18_per_ohm_m_s": {"300 K": [0.013, 0.13, 1.3, 11], "600 K": [0.011, 0.11, 1.1, 10], "900 K": [0.0098, 0.098, 0.97, 8.9]}, "conductivity_over_relaxation_time_by_axis_1e18_per_ohm_m_s": {"best conducting": {"300 K": [0.027, 0.27, 2.7, 25], "600 K": [0.025, 0.25, 2.5, 23], "900 K": [0.022, 0.22, 2.2, 21]}, "second": {"300 K": [0.012, 0.12, 1.2, 9.0], "600 K": [0.0092, 0.091, 0.89, 6.9], "900 K": [0.0068, 0.068, 0.67, 5.3]}, "third": {"300 K": [0.00024, 0.0024, 0.02, 0.15], "600 K": [0.0003, 0.003, 0.03, 0.43], "900 K": [0.00047, 0.0047, 0.048, 0.59]}}, "fermi_level_above_the_conduction_band_bottom_eV": {"300 K": [-0.13, -0.08, -0.01, 0.1], "600 K": [-0.32, -0.2, -0.08, 0.08], "900 K": [-0.53, -0.35, -0.17, 0.04]}, "conductivity_mass_in_electron_masses": {"300 K": [2.1, 2.1, 2.2, 2.5], "600 K": [2.5, 2.5, 2.5, 2.8], "900 K": [2.9, 2.9, 2.9, 3.2]}, "seebeck_mass_in_electron_masses": {"300 K": [3.2, 3.2, 3.1, 2.5], "600 K": [2.8, 2.8, 2.8, 2.7], "900 K": [2.7, 2.7, 2.7, 2.6]}, "highest_power_factor_over_relaxation_time_1e10_W_per_m_K2_s": {"300 K": 9.4, "600 K": 19, "900 K": 28}, "doping_at_that_power_factor_per_cm3": {"300 K": 3e+20, "600 K": 7e+20, "900 K": 1e+21}, "seebeck_coefficient_at_that_power_factor_microvolt_per_K": {"300 K": -169, "600 K": -164, "900 K": -176}, "gap_of_these_bands_eV": 4.29}, "ground_state": {"method": "r²SCAN", "program": "dft", "energy_above_hull_meV_per_atom": 27, "magnetic_order": "none"}, "notes_on_the_results": {"notes": ["The bands are r²SCAN's, corrected by a fit to HSE06's own levels at 52 k-points. Near the edges the fit misses a point that is left out of it by about 9 meV, on average.", "The bands have a gap of 4.29 eV, against a gap of 2.96 eV in r²SCAN with spin–orbit coupling.", "Within 0.3 eV of their bottom, the conduction bands have minima at the zone-boundary point k = (0.5, 0, 0) (one valley) and at Γ (one valley, 0.18 eV higher). Here k is in the reciprocal axes of the conventional cell. Valleys with a barrier of under 15 meV between them count as one.", "The values without an axis are for grains of all orientations side by side. In so low a symmetry the axes are the conductivity's principal ones, which are found anew at each doping and temperature. It can conduct under 5% as well along the third as it does at best, so the coefficient there is of little use.", "The highest power factor is sought among the dopings of 10¹⁷ to 10²¹ per cm³ that give the coefficient the carriers' own sign, and leave the Fermi level within 0.5 eV of the gap. At 900 K it is still rising at one of those limits."]}, "run_times": {"this_property": ["r²SCAN+SOC single point with band energies, 9 runs (22 atoms, 36 k-points): from 20 s (bands at 7 k-points) to 47 s (bands at 48 k-points) on 16 vCPUs (AMD EPYC), summing to 5.6 min.", "Gaussian-process model of a hybrid's correction to the bands, 4 runs: 2 to 4 s each on 4 vCPUs (Intel Xeon), summing to 11 s.", "HSE06+SOC single point with band energies, 7 runs (22 atoms, 18 k-points, bands at 6 k-points, light settings): 85 to 98 s each on 32 vCPUs (AMD EPYC), summing to 11 min.", "BoltzTraP2, band interpolation and Boltzmann transport (22 atoms, 19 bands, 265 irreducible k-points): 7 s on 4 vCPUs (Intel Xeon).", "BoltzTraP2, band interpolation and search for valleys (22 atoms, 19 bands, 265 irreducible k-points): 3 s on 4 vCPUs (Intel Xeon).", "Together these used 7.2 vCPU-hours."]}}